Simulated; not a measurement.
{"formula": "NaNbO3", "space_group": "Pbcm", "property": "relaxed structure and ground state", "method": {"name": "r²SCAN", "program": "dft", "in_general": "The crystal is relaxed with density functional theory in a plane-wave PAW code, using r²SCAN, a meta-GGA functional, with spin. DFT starts from a learned potential's guess (PET-MAD or PET-OMat) where that lies near the starting structure, and from the starting structure too where the guess goes far. A few collinear magnetic orders are tried wherever a moment survives, and the relaxation keeps the starting symmetry unless such an order lowers it. All this is at 0 K, for perfectly ordered crystals, without zero-point energy, spin–orbit coupling, a Hubbard U or long-range dispersion forces."}, "values": {"volume_Å3_per_atom": 11.86, "density_g_per_cm3": 4.59, "formation_energy_eV_per_atom": -2.74, "cohesive_energy_eV_per_atom": 5.95, "band_gap_eV": 2.91, "least_direct_gap_eV": 2.91, "magnetic_order": "none"}, "structure": {"cell": {"a": 5.503, "b": 5.579, "c": 15.452}, "sites": [["Na", "4c", 0.2582, 0.25, 0], ["Na", "4d", 0.2598, 0.2034, 0.25], ["Nb", "8e", 0.2438, 0.724, 0.1252], ["O", "4c", 0.6827, 0.25, 0], ["O", "4d", 0.1812, 0.7752, 0.25], ["O", "8e", 0.0411, 0.0449, 0.1079], ["O", "8e", 0.4579, 0.0337, 0.6428]], "relaxed_in": "r²SCAN", "starting_structure": "a measured one from the Crystallography Open Database", "before_relaxation": {"space_group": "Pbcm", "cell": {"a": 5.501, "b": 5.562, "c": 15.537}, "sites": [["Na", "4c", 0.229, 0.25, 0], ["Na", "4d", 0.229, 0.217, 0.25], ["Nb", "8e", 0.2531, 0.7344, 0.1251], ["O", "4c", 0.678, 0.25, 0], ["O", "4d", 0.213, 0.778, 0.25], ["O", "8e", 0.035, 0.022, 0.113], ["O", "8e", 0.477, 0.051, 0.651]]}}, "measured": ["Measured at an unlisted temperature: a = 5.501 Å, b = 5.562 Å and c = 15.537 Å (Mishchuk et al., Inorganic Materials, 2004; COD 9014348). The relaxed volume is 0.2% smaller. In the measured cell, the relaxed fractional coordinates put every atom within 0.20 Å of its measured place."], "notes_on_the_results": {"notes": ["Relaxed NaNbO₃: space group Pbcm, 40 atoms in the primitive cell, 11.86 Å³ per atom, 4.59 g/cm³", "Neighbours: Na1 has 9 O (3 at 2.34 to 2.35 and 6 at 2.75 to 2.86 Å) [3 more O at 3.13 to 3.17 Å]. Na2 has 8 O at 2.43 to 2.66 Å [1 more O at 3.10 Å]. Nb has 6 O at 1.88 to 2.14 Å [NbO₆ octahedron, uneven bonds, angles 84 to 98°]. O1 has 2 Nb at 1.98 Å (156° apart) and 3 Na (1 at 2.34 and 2 at 2.81 Å). O2 has 2 Nb at 1.98 Å (154° apart) and 2 Na at 2.43 and 2.46 Å. O3 has 2 Nb at 1.88 and 2.13 Å (150° apart) and 3 Na (1 at 2.35, 1 at 2.66 and 1 at 2.86 Å). O4 has 2 Nb at 1.88 and 2.14 Å (161° apart) and 3 Na (1 at 2.47, 1 at 2.63 and 1 at 2.75 Å). The shortest Na–Nb distance is 3.28 Å, Na–Na 3.84 Å and Nb–Nb 3.86 Å.", "DFT ends in this structure both from the starting structure and from a learned potential's guess.", "Formation energy: −2.740 eV per atom, from bcc Na (space group Im-3m), bcc Nb (space group Im-3m) and O₂ molecules.", "Magnetism: no moments survive from a start with parallel spins.", "Band gap (r²SCAN): 2.91 eV, direct, at Γ. The valence bands are as high at the zone-boundary point k = (0.5, 0.5, 0), to within 0.01 eV. Here k is in the reciprocal axes of the conventional cell."]}, "run_times": {"this_calculation": ["The learned potential PET-MAD, first guess at the structure, which DFT may not use (40 atoms): 10 s on 4 vCPUs (AMD EPYC).", "r²SCAN single point, 2 runs (40 atoms, 18 k-points, spin-polarised): 20 s each on 4 vCPUs (AMD EPYC).", "r²SCAN single point (40 atoms, 100 k-points): 10 s on 16 vCPUs (AMD EPYC).", "r²SCAN relaxation, 2 runs (40 atoms): 8 s (18 k-points, 5 steps) and 9 s (12 k-points, 8 steps) on 16 vCPUs (AMD EPYC).", "r²SCAN single point with band energies, 3 runs (40 atoms, 18 k-points): from 10 s (bands at 37 k-points) to 25 s (bands at 48 k-points) on 16 vCPUs, summing to 45 s.", "Together these used 23 vCPU-minutes."]}}